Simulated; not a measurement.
{"formula": "Sr2DyNbO6", "space_group": "P2_1/c", "property": "point defect", "of": {"defect": "Sr on Dy's site"}, "method": {"name": "HSE06 supercell at one k-point, with the atoms held where r²SCAN left them after a search in PBEsol, and corrected for its size", "program": "VASP 6.6.1, with our DFT code for the band gap and the permittivities, and pydefect 0.10.1 for the correction", "known_error": "This sort of defect wasn't checked systematically, but donors' levels deeper than 0.1 eV were 0.3 eV from measured ones on average, and anion vacancies' 0.5 eV; it binds localised holes less deeply than our study in r²SCAN, by up to 2 eV in the widest gaps."}, "notes": ["Charges from +3 to −1 were calculated, in a supercell of 80 atoms whose images lie 11.6 Å apart. There, at one mean-value k-point, away from Γ, VASP relaxed 16 defect structures with PBEsol, and then, with r²SCAN, the best at each charge that the defect held. A relaxation stops, often at its first step in the second functional, once it is predicted to gain under 4 meV more in the first or 8 meV in the second, and that gain is counted. One that runs out of steps may have up to 50 meV left. The size correction (after Kumagai and Oba) uses a static permittivity of 29 to 35 by axis.", "This Sr has no valence electron left to give once the defect's charge is −1, so at +1 the further holes are on the host's atoms. Only the nearest neighbours are listed, so longer bonds may be left out.", "In such a compound of Nb, HSE06's gap may be too wide as well as too narrow, and the levels' depths err with it.", "The remaining notes are on the crystal's structure and ground state.", "Dy is calculated as trivalent, with its 4f electrons held in the core, so their moment and levels are left out. Its PAW file is pslibrary's, regenerated with an added f projector that was set by agreement with VASP.", "The gap in r²SCAN is usually too narrow, but the 4f levels that are left out, above all Pr's and Tb's, can really lie inside a wide gap, and make the real one narrower still."], "caution": "Some of these results are doubtful; see the notes after them.", "values": {"host_band_gap_eV": 4.87, "stable_charges": [1, -1], "transition_levels": [{"charges": "+1/-1", "above_valence_band_eV": 0.89, "below_conduction_band_eV": 3.98}]}, "structure": {"cell": {"a": 5.806, "b": 5.887, "c": 10.067, "beta": 125.01}, "sites": [["Sr", "4e", 0.2583, 0.0375, 0.7496], ["Dy", "2a", 0, 0, 0], ["Nb", "2d", 0.5, 0, 0.5], ["O", "4e", 0.1837, 0.0243, 0.2654], ["O", "4e", 0.2676, 0.6968, 0.0416], ["O", "4e", 0.351, 0.2253, 0.0453]], "relaxed_in": "r²SCAN", "starting_structure": "a calculated one from the Open Quantum Materials Database"}, "ground_state": {"method": "r²SCAN", "program": "our DFT code", "energy_above_hull_meV_per_atom": 0, "magnetic_order_without_4f_moments": "none"}, "notes_on_the_results": {"notes": ["VASP then ran HSE06 on three of the defect's structures and on the perfect cell, with the atoms held. Those are the states that were stable in r²SCAN or might become so, and the hybrid hasn't tested any other charge. The valence-band top is the perfect cell's highest level, moved by r²SCAN's step from its k-point to the true top, and the gap of 4.9 eV is HSE06's by our DFT code. The 4f electrons of Dy are held in the core, so any band edge, level or trapping that they would bring is left out.", "As the Fermi level rises through the gap, the defect's charge goes from +1 to −1. (+1/−1) lies 0.89 eV above the valence-band top and 3.98 eV below the conduction-band bottom. It takes more than one electron at once (negative U), and there the charge 0 lies 0.15 eV higher.", "Counting from the valence-band top, the study from r²SCAN's energies, in the same gap, has (+1/0) unsettled at 0.54 eV; (0/−1) at 1.01 eV. That study's energy at a charge of 0 isn't plain r²SCAN's, whose self-interaction tends to spread a carrier. The trapped hole's energy is taken from its orbital, as calculated in the same structure without that carrier.", "At a charge of −1, it has 6 O at 2.37 Å, where Dy had 6 O at 2.24 Å. At a charge of +1, it has 6 O at 2.28 to 2.41 Å, where Dy had 6 O at 2.24 Å, and one O atom has moved 1.3 Å off its site, and two O have formed a bond of 1.51 Å.", "At a charge of +1, HSE06 leaves a force of 1.1 eV/Å, net of any in the perfect cell, on an atom, so that state might gain up to some tenths of an eV by relaxing. With self-interaction taken out, the study in r²SCAN traps a hole 1.01 eV from the valence-band top, at a charge of 0. Methods can differ by half an eV or more on such a carrier, even on one structure."]}, "run_times": {"this_property": ["Our DFT code, r²SCAN single point (20 atoms, 36 k-points): 15 s on 4 vCPUs (AMD EPYC).", "Our DFT code, HSE06 single point with band energies (20 atoms, 24 k-points, bands at 5 k-points): 1.9 min on 16 vCPUs (AMD EPYC).", "Our DFT code, r²SCAN single point with band energies (20 atoms, 64 k-points, bands at 4 k-points): 21 s on 4 vCPUs (AMD EPYC).", "Our DFT code, r²SCAN DFPT Γ-point phonons, permittivity and Born charges with their ground state (20 atoms, 36 k-points, 144-point k-mesh for the field's response in a reduced basis): 8.5 min on 16 vCPUs (AMD EPYC).", "pydefect, finite-size charge corrections, 22 runs: 2 to 3 s each on 4 vCPUs, summing to 53 s.", "Its runs, timed or not, include those on the perfect crystal, and the semilocal search for the defect's structures."]}}